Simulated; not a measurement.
{"formula": "Tl2BiP2S7", "space_group": "C2/c", "property": "relaxed structure and ground state", "method": {"name": "HSEsol", "program": "dft", "in_general": "The crystal is relaxed with density functional theory in a plane-wave PAW code, using HSEsol, a hybrid of PBEsol with a quarter of exact exchange at short range, with spin. DFT starts from a learned potential's guess (PET-MAD or PET-OMat) where that lies near the starting structure, and from the starting structure too where the guess goes far. A few collinear magnetic orders are tried wherever a moment survives, and the relaxation keeps the starting symmetry unless such an order lowers it. All this is at 0 K, for perfectly ordered crystals, without zero-point energy, spin–orbit coupling, a Hubbard U or long-range dispersion forces. Here r²SCAN relaxes each crystal first and searches its magnetic orders. HSEsol then relaxes it again on a coarser k-mesh, and its energy is corrected to the usual mesh by the change that r²SCAN shows between the two. In HSE06, where we tested it, that leaves an error of about 2 meV per atom in an insulator, and up to 20 in a metal. Where both functionals give a crystal no moments and a gap of over 0.15 eV, and r²SCAN shows that the coarser mesh displaces its structure, that is corrected in the same way.", "caveats": ["Spin–orbit coupling, which is left out, may narrow this gap. In our tests on 266 insulators with bismuth, pooled over methods from PBE and r²SCAN to hybrids and G₀W₀, it took 0.45 eV off the gap in the median, and up to 1.7.", "HSEsol keeps HSE06's screening length, which HSE06's authors chose partly by its agreement with 13 solids' measured band gaps, and this crystal may have been among them."]}, "values": {"volume_Å3_per_atom": 25.58, "density_g_per_cm3": 4.89, "formation_energy_eV_per_atom": -0.428, "band_gap_eV": 2.79, "least_direct_gap_eV": 2.88, "magnetic_order": "none"}, "structure": {"cell": {"a": 23.01, "b": 6.653, "c": 18.649, "beta": 120.66}, "sites": [["Tl", "8f", 0.006, 0.0451, 0.3786], ["Tl", "8f", 0.1764, 0.4963, 0.5281], ["Bi", "8f", 0.1621, 0.4381, 0.7457], ["P", "8f", 0.049, 0.4673, 0.8088], ["P", "8f", 0.1637, 0.0134, 0.1367], ["S", "8f", 0.0274, 0.47, 0.8989], ["S", "8f", 0.097, 0.2135, 0.8056], ["S", "8f", 0.0994, 0.2221, 0.5854], ["S", "8f", 0.1004, 0.2917, 0.3039], ["S", "8f", 0.1067, 0.2655, 0.104], ["S", "8f", 0.2171, 0.0293, 0.7636], ["S", "8f", 0.2308, 0.0226, 0.0957]], "relaxed_in": "HSEsol", "starting_structure": "a measured one from the Crystallography Open Database", "before_relaxation": {"space_group": "C2/c", "cell": {"a": 22.964, "b": 6.694, "c": 18.472, "beta": 121.2}, "sites": [["Tl", "8f", 0.011, 0.0234, 0.3864], ["Tl", "8f", 0.1819, 0.4988, 0.5269], ["Bi", "8f", 0.1605, 0.4558, 0.7454], ["P", "8f", 0.0488, 0.4824, 0.8112], ["P", "8f", 0.1624, 0.0021, 0.1348], ["S", "8f", 0.0242, 0.4837, 0.8996], ["S", "8f", 0.0985, 0.2295, 0.8104], ["S", "8f", 0.0986, 0.2356, 0.5827], ["S", "8f", 0.1015, 0.2754, 0.3088], ["S", "8f", 0.1048, 0.252, 0.0982], ["S", "8f", 0.2168, 0.0349, 0.7642], ["S", "8f", 0.2305, 0.0085, 0.0931]]}}, "measured": ["Measured at 175 K: a = 22.964 Å, b = 6.694 Å, c = 18.472 Å and β = 121.20° (McGuire et al., Chemistry of Materials, 2005; COD 4000519). The relaxed volume is 1.1% larger. In the measured cell, the relaxed fractional coordinates put every atom within 0.20 Å of its measured place."], "notes_on_the_results": {"notes": ["Relaxed Tl₂BiP₂S₇: space group C2/c, 48 atoms in the primitive cell, 25.58 Å³ per atom, 4.89 g/cm³", "Neighbours: Tl1 has 9 S at 3.14 to 3.53 Å [1 more S at 4.17 Å]. Tl2 has 5 S at 3.03 to 3.43 Å [1 more S at 3.67 Å]. Bi has 7 S at 2.73 to 3.01 Å. P1 has 3 S (1 at 1.98, 1 at 2.02 and 1 at 2.03 Å) and 1 P at 2.20 Å. P2 has 4 S at 2.02 to 2.06 Å. S1 has 1 P at 1.98 Å and 3 Tl (1 at 3.03, 1 at 3.26 and 1 at 3.45 Å). S2 and S4 have 1 P at 2.02 to 2.03 Å, 1 Bi at 2.73 to 2.83 Å (P–S–Bi 86 to 89°) and 2 Tl at 3.43 to 3.52 Å. S3 has 1 P at 2.03 Å, 1 Bi at 2.95 Å and 3 Tl (1 at 3.09, 1 at 3.34 and 1 at 3.53 Å). S5 has 1 P at 2.02 Å, 1 Bi at 3.01 Å and 2 Tl at 3.07 and 3.14 Å. S6 has 1 P at 2.06 Å, 2 Bi at 2.93 and 2.95 Å and 1 Tl at 3.38 Å. S7 has 1 P at 2.04 Å, 1 Bi at 2.73 Å (P–S–Bi 92°) and 1 Tl at 3.43 Å. The shortest Bi–P distance is 3.36 Å and Tl–P 3.63 Å.", "DFT ends in this structure both from the starting structure and from a learned potential's guess. Those two relaxations were in r²SCAN, from whose result HSEsol went on.", "Formation energy: −0.428 eV per atom, from hcp Tl (space group P6_3/mmc), rhombohedral Bi (space group R-3m), black P (space group Cmce; measured enthalpies usually start from red P or else from white P, which lies higher) and orthorhombic S₈ (space group Fddd).", "Magnetism: no moments.", "r²SCAN had relaxed the crystal to 26.66 Å³ per atom.", "Band gap (HSEsol): 2.79 eV, indirect, from a point near k = (1, 0.33, 0) to a point near k = (0.29, 0, −0.41). The least direct gap is 2.88 eV, at Γ. Spin–orbit coupling, which is left out, may narrow this gap. In our tests on 266 insulators with bismuth, pooled over methods from PBE and r²SCAN to hybrids and G₀W₀, it took 0.45 eV off the gap in the median, and up to 1.7. On this structure r²SCAN's gap is 2.40 eV, and its least direct gap is 2.50 eV. Here k is in the reciprocal axes of the conventional cell."]}, "run_times": {"this_calculation": ["The learned potential PET-MAD, first guess at the structure, which DFT may not use (48 atoms): 35 s on 4 vCPUs (AMD EPYC).", "r²SCAN single point, 3 runs (48 atoms): from 17 s (36 k-points) to 37 s (10 k-points, spin-polarised) on 16 vCPUs, summing to 75 s.", "r²SCAN single point (48 atoms, 5 k-points): 46 s on 4 vCPUs (Intel Xeon).", "r²SCAN relaxation, 4 runs (48 atoms): from 16 s (9 k-points, 6 steps) to 39 s (10 k-points, 9 steps) on 16 vCPUs (AMD EPYC), summing to 98 s.", "HSEsol relaxation (48 atoms, 5 k-points, 8 steps): 15 min on 32 vCPUs (AMD EPYC).", "r²SCAN single point with band energies, 4 runs (48 atoms, 10 k-points): from 13 s (bands at 10 k-points) to 34 s (bands at 40 k-points) on 16 vCPUs (AMD EPYC), summing to 78 s.", "HSEsol single point with band energies (48 atoms, 5 k-points, bands at 3 k-points): 4.0 min on 32 vCPUs (AMD EPYC).", "Together these used 11 vCPU-hours."]}}